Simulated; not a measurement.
{"formula": "Bi(AsF6)F2", "space_group": "P2_1/m", "property": "spin–orbit splittings at the band edges", "method": {"name": "r²SCAN with spin–orbit coupling", "program": "dft", "known_error": "In our tests on 11 semiconductors with no atom heavier than tellurium, r²SCAN's split-off energies were typically 5% under the measured ones (in Carrier and Wei, arXiv:cond-mat/0403409), while its gaps are usually too narrow, and its spin splittings have had only one test against measurement (Sakano et al., arXiv:1205.3005)."}, "notes": ["The bands, and so the gap, were made self-consistent with spin–orbit coupling, with no atom moved.", "The crystal has an inversion, which with time reversal keeps every level twofold, so no band's spins are split.", "Coordinates of k are in the reciprocal axes of the conventional cell.", "The remaining notes are on the crystal's structure and ground state.", "Without spin–orbit coupling, the gap in r²SCAN+rVV10 of a compound of Pb, Bi or Po can be far wider than the real one, as it is in PbTe and Bi₂Te₃.", "With spin–orbit coupling a gap in r²SCAN+rVV10 is usually too narrow, so it needn't be nearer the real one than the gap without."], "structure": {"cell": {"a": 6.551, "b": 6.007, "c": 7.313, "beta": 109.21}, "sites": [["Bi", "2e", 0.0886, 0.25, 0.4008], ["As", "2e", 0.6837, 0.25, 0.8147], ["F", "2e", 0.4809, 0.25, 0.91], ["F", "2e", 0.5051, 0.25, 0.575], ["F", "2e", 0.8786, 0.25, 0.048], ["F", "2e", 0.9002, 0.25, 0.7224], ["F", "4f", 0.1824, 0.5163, 0.626], ["F", "4f", 0.3067, 0.0383, 0.1907]], "relaxed_in": "r²SCAN+rVV10", "starting_structure": "a guess, made by putting other elements into another crystal's structure, and relaxing or resizing it with learned potentials"}, "values": {"r²SCAN_gap_without_the_coupling_eV": 5.19, "r²SCAN_gap_with_the_coupling_eV": 4.76, "valence_top_at": "Γ", "conduction_bottom_at": "zone-boundary point k = (0, 0, 0.5)", "valence_spin_splitting_meV": 0, "valence_spin_splitting_coefficient_α_eV_Å": 0, "conduction_spin_splitting_meV": 0, "conduction_spin_splitting_coefficient_α_eV_Å": 0}, "ground_state": {"method": "r²SCAN+rVV10", "program": "dft", "energy_above_hull_meV_per_atom": 0, "magnetic_order": "none"}, "notes_on_the_results": {"notes": ["Without the coupling, neither edge is a threefold level that lies clear of the other bands, so no split-off energy is given."]}, "run_times": {"this_property": ["r²SCAN single point (20 atoms, 36 k-points): 11 s on 4 vCPUs (AMD EPYC).", "r²SCAN single point (20 atoms, 150 k-points): 9 s on 16 vCPUs (AMD EPYC).", "r²SCAN single point with band energies (20 atoms, 36 k-points, bands at 100 k-points): 11 s on 16 vCPUs (AMD EPYC).", "r²SCAN single point with band energies (20 atoms, 36 k-points, bands at 21 k-points): 15 s on 4 vCPUs (AMD EPYC).", "r²SCAN+SOC single point with band energies (20 atoms, 36 k-points, with a search for the band edges over many further k-points): 16 s on 16 vCPUs (AMD EPYC).", "Together these used 11 vCPU-minutes."]}}